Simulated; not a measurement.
{"formula": "ZnIn2Cl2F2", "space_group": "C2/m", "property": "relaxed structure and formation energy", "method": {"name": "r²SCAN+rVV10", "program": "dft", "known_error": "On layered crystals in our tests, it missed measured formation enthalpies by 0.08 eV per atom and volumes by 1.9% on average. Its competing phases and elements may have used any of our builds. Put on one zero, their energies agreed within 0.13 meV per atom in nine of ten, but about one magnetic run in fifty ended in another state."}, "notes": ["A learned potential took the relaxation's first steps, and DFT finished it. No distortion of lower symmetry was looked for, except any that an order of spins or orbitals brings, so the crystal may be unstable against one.", "The hull is built from a list of measured and predicted phases of these elements, in the same method. Most of those were relaxed by a learned potential and then loosely by DFT, which in a few left the potential's cell as it was.", "The formation energy is relative to hcp Zn, fcc In, Cl₂ molecules and F₂ molecules.", "Our list of phases has no other structure of this formula, so none was compared.", "The gap of a halide in r²SCAN+rVV10 is typically 25 to 35% too narrow, by our tests."], "values": {"formation_energy_eV_per_atom": -1.683, "energy_above_hull_meV_per_atom": 16, "cohesive_energy_eV_per_atom": 3.31, "band_gap_eV": 1.71, "gap_is_direct": false, "least_direct_gap_eV": 1.79, "density_g_per_cm3": 4.58, "volume_Å3_per_atom": 20.92, "magnetic_order": "none", "dimensions_of_bonding": 2, "is_polar": false, "nearest_neighbours_Å": {"Zn–F": 2.04, "Zn–Cl": 2.44, "In–F": 2.45}, "neighbours": {"Zn": "2 F at 2.04 Å (180° apart) and 4 Cl at 2.44 Å [ZnF₂Cl₄ octahedron]", "In": "3 F (1 at 2.45 and 2 at 2.50 Å) and 1 Cl at 3.12 Å [InF₃Cl, all to one side, with angles of 68, 70, 89 and 119°; 2 more Cl at 3.56 Å]", "Cl": "2 Zn at 2.44 Å (92° apart) and 1 In at 3.12 Å", "F": "1 Zn at 2.04 Å and 3 In (1 at 2.45 and 2 at 2.50 Å)"}, "shortest_distances_of_other_pairs_Å": {"Zn–Zn": 3.51, "In–In": 3.51, "Zn–In": 3.77}, "lowest_mixture_of_other_formulas": [{"formula": "In7Cl9", "space_group": "Pa-3", "share_of_atoms": 0.508, "formation_energy_eV_per_atom": -1.137, "structure_is_from": "the Materials Project"}, {"formula": "ZnF2", "space_group": "P4_2/mnm", "share_of_atoms": 0.429, "formation_energy_eV_per_atom": -2.619, "structure_is_from": "the Materials Project"}, {"formula": "In", "share_of_atoms": 0.064}], "energy_above_that_mixture_meV_per_atom": 16}, "structure": {"cell": {"a": 12.407, "b": 3.509, "c": 8.064, "beta": 123.48}, "sites": [["Zn", "2a", 0, 0, 0], ["In", "4i", 0.1684, 0, 0.7285], ["Cl", "4i", 0.4268, 0, 0.7495], ["F", "4i", 0.1779, 0, 0.0408]], "relaxed_in": "r²SCAN+rVV10", "before_relaxation": {"source": "a calculated one from the Alexandria database", "space_group": "C2/m", "cell": {"a": 12.764, "b": 3.641, "c": 8.228, "beta": 122.68}, "sites": [["Zn", "2a", 0, 0, 0], ["In", "4i", 0.1744, 0, 0.7339], ["Cl", "4i", 0.4338, 0, 0.757], ["F", "4i", 0.178, 0, 0.0463]]}}, "notes_on_the_results": {"notes": ["Through its 4 Cl and 2 F, Zn shares edges with 2 Zn and 4 In, and corners with 2 In. Through its 1 Cl and 3 F, In shares edges with 2 Zn and 2 In, and corners with 1 Zn and 2 In (In–F–In 89°).", "The strongest bonds, judged by their lengths, form layers, and the shortest contact between those is In–In at 3.75 Å.", "No moments survive from a start with parallel spins.", "The band gap is indirect, from a point near k = (0.96, 0.44, −0.46) to a point near k = (0, 0.5, 0.48). At their nearest, the two edges' k-points lie 0.11 Å⁻¹ apart. The least direct gap lies at a point near k = (1, 0.48, −0.49). Here k is in the reciprocal axes of the conventional cell."]}, "run_times": {"relaxation_and_ground_state": ["The learned potential PET-MAD, first guess at the structure, which DFT may not use (7 atoms): 11 s on 4 vCPUs (AMD EPYC).", "r²SCAN+rVV10 single point (7 atoms, 81 k-points, spin-polarised): 11 s on 4 vCPUs (Intel Xeon).", "r²SCAN+rVV10 relaxation (7 atoms, 81 k-points, 8 steps): 19 s on 4 vCPUs (Intel Xeon).", "r²SCAN+rVV10 relaxation (7 atoms, 288 k-points, 3 steps): 9 s on 16 vCPUs (Intel Xeon).", "r²SCAN+rVV10 single point with band energies (7 atoms, 81 k-points, bands at 140 k-points): 7 s on 16 vCPUs (Intel Xeon).", "r²SCAN+rVV10 single point with band energies, 2 runs (7 atoms, 81 k-points, bands at 45 k-points): 14 to 17 s each on 4 vCPUs (Intel Xeon).", "Together these used 9.1 vCPU-minutes."]}}